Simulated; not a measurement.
{"series": "The residual resistivity of carbides with Cu on sites of the other element, about 12 for each 100 of all the crystal's sites", "what_changes": "the host", "about": "These values are gathered from the members' own records, and the series may have further members that aren't given here. A pair of members is compared in the methods that have both. The methods disagree on it if two put it in opposite orders, each by more than any stated margin, and it's otherwise too close to tell if one is within that margin. Signs are counted likewise. A percentage is null where the mean size is within the margin. Agreement between methods doesn't show that they're right.", "quantities": [{"quantity": "the residual resistivity, in µΩ·cm", "methods_and_checks": ["The Kubo–Greenwood formula on plane-wave DFT in VASP, with our own extrapolation from an added scattering rate η to none, in three random supercells of about 200 sites, with their atoms at rest after relaxations by a learned potential and then PBEsol. The cells' scatter leaves a value unsure by several per cent or more, in all the methods alike, so close members' order is unsure. We didn't calculate whether a crystal would hold so much disorder. We compared about 680 of our results with about 3 defects for each 100 sites, in PBEsol, with the dilute limit by another method and program, which they needn't match exactly. In hosts with ample carriers, about 530 defects with no spin gave a median of 0.99 times that limit, with four fifths between 0.78 and 1.22 times, and all between 0.3 and 2.5. Another 70 weak scatterers, whose limit is under 5 µΩ·cm, gave 0.8 to 2.3 times, and 34 that were run with spin 0.2 to 1.9. In semimetals and other hosts with few carriers, 46 gave 0.1 to 3.3 times. That leaves out the cases that we call unresolved and ten whose guests lay in another place, and no larger amount was compared. The functionals share these errors, so their spread is no bound on them. This method narrowly passed its lab check on crystals. r²SCAN (or PBEsol, for three with moments) was off by a factor of 1.32 on average, where our limit for passing is 1.35, against the measured residual resistivities of 21 crystals with 2 to 26% of vacancies or solutes. It gave 0.6 to 1.3 times the measured value, but 3.5 times for one nitride whose perfect crystal is unstable. It put in the right order all ten pairs that differ only in amount, and whose measured values differ by over 20%. None had interstitials or exchanged atoms, and none was of NiAl, TiN, Ru, Mo, Rh or Ir."], "members": [{"member": "TaC (rock salt), with 12.0 for each 100 of all its sites, which is 24% of its Ta sites", "note": "A relaxation stopped early, with forces of up to 0.45 eV/Å and pressures of up to 0.4 GPa.", "r²SCAN": 137.0, "PBEsol": 132.0, "LDA": 133.0}, {"member": "WC (WC type), with 11.8 for each 100 of all its sites, which is 24% of its W sites", "r²SCAN": 264.0, "PBEsol": 255.0, "LDA": 254.0}], "agreement": {"margin": 2.0, "all methods": {"on_each_member's_sign": {"agree": 2, "disagree": 0}, "on_each_pair's_order": {"agree": 1, "disagree": 0}}, "PBEsol against r²SCAN": {"on_each_member's_sign": {"agree": 2, "disagree": 0}, "on_each_pair's_order": {"agree": 1, "disagree": 0}, "mean_difference": -7.0, "mean_absolute_difference_as_percent_of_the_mean_size": 3.5, "mean_absolute_difference_in_changes_between_members_as_percent_of_their_mean_size": 3.1}, "LDA against r²SCAN": {"on_each_member's_sign": {"agree": 2, "disagree": 0}, "on_each_pair's_order": {"agree": 1, "disagree": 0}, "mean_difference": -7.0, "mean_absolute_difference_as_percent_of_the_mean_size": 3.5, "mean_absolute_difference_in_changes_between_members_as_percent_of_their_mean_size": 4.7}}}]}